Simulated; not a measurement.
{"formula": "BaBr3", "space_group": "P2_1/m", "property": "Bader charges", "method": {"name": "r²SCAN+rVV10, with Bader's analysis of the density", "program": "our DFT code", "known_error": "In our tests on over 100 crystals, our DFT code's and VASP's mean charges of an element differed by 0.01 e in the median, and by about 0.3 e at most, in perchlorates, where our DFT code's match a calculation with all the electrons."}, "notes": ["Sites are numbered by element in the order of the structure's list, and are given only where an element's atoms differ by 0.05 e or more.", "A Bader charge is not an oxidation state: in a salt it's usually smaller, and in an alloy it also counts how the atoms share the space.", "Our own script averages the atoms' charges, and gives any maximum of the density on a bond between two like atoms of a non-metal or metalloid to those atoms.", "Electrons between the atoms, as in an electride, count as an atom's unless the density has a maximum there."], "caution": "The crystal's structure or ground state is in some doubt; see the notes after the results.", "structure": {"cell": {"a": 5.768, "b": 5.365, "c": 8.571, "beta": 99.39}, "sites": [["Ba", "2e", 0.2016, 0.25, 0.2887], ["Br", "2e", 0.0972, 0.25, 0.8715], ["Br", "2e", 0.5905, 0.25, 0.8716], ["Br", "2e", 0.7419, 0.25, 0.4573]], "relaxed_in": "r²SCAN+rVV10", "starting_structure": "a calculated one from the Alexandria database"}, "values": {"mean_charges_e": {"Ba": 1.58, "Br": -0.53}, "charges_of_unlike_sites_e": {"Br1": -0.41, "Br2": -0.39, "Br3": -0.78}, "mean_basin_volumes_Å3": {"Ba": 27.0, "Br": 34.6}}, "ground_state": {"method": "r²SCAN+rVV10", "program": "our DFT code", "energy_above_hull_meV_per_atom": 38, "magnetic_order": "none"}, "notes_on_the_results": {"notes": ["The remaining notes are on the crystal's structure and ground state.", "The crystal's relaxation moved far from the starting structure.", "The crystal's strongest bonds, judged by their lengths, formed layers before its relaxation, and now form a three-dimensional network.", "An estimate puts this formula's other structure higher. It rests on a stored DFT result in our DFT code's r²SCAN, shifted by a fit to the scale of our DFT code's r²SCAN+rVV10. Only the shift depends on a structure that a learned potential relaxed.", "In our runs, under 1% of the halogen-rich crystals that began from a measured structure were metals without moments. So the real crystal may distort, split its valences or take moments, and have a gap, though HSE06 seldom opened one in such a metal's own structure."]}, "run_times": {"this_property": ["Our DFT code, r²SCAN+rVV10 single point with Bader charges (8 atoms, 350 k-points): 17 s on 16 vCPUs (Intel Xeon)."]}}